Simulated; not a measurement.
{"formula": "MgCoP2O7", "space_group": "P2_1/c", "property": "refractive index and optical absorption", "method": {"name": "r²SCAN+U by independent particles, moved to HSE06's gap, without excitons, local fields, phonons or spin–orbit coupling", "program": "dft", "known_error": "We have no test on magnets, and in our tests on 54 other crystals with direct gaps over 1.2 eV, it missed the refractive index measured below the gap by 3% on average."}, "notes": ["In a magnet one shift for all transitions is crude, and those within an ion's own shell, which colour many such crystals, are missing.", "The onsets share the error of HSE06's gap. In our tests on 44 magnetic insulators of 3d metals, HSE06 missed the measured gap, mostly an edge of absorption, by 0.7 eV on average, and was usually too wide.", "Coordinates of k are in the reciprocal axes of the conventional cell.", "The remaining notes are on the crystal's structure and ground state.", "In our tests on oxides, the gap in r²SCAN with a U missed measured ones by 0.5 eV on average, and was about as often too wide as too narrow.", "r²SCAN+U can choose the wrong magnetic order, or give one to a crystal that really has none."], "structure": {"cell": {"a": 6.983, "b": 8.364, "c": 9.037, "beta": 113.47}, "sites": [["Mg", "4e", 0.194, 0.0586, 0.3186], ["Co", "4e", 0.2683, 0.0746, 0.8924], ["P", "4e", 0.0303, 0.7235, 0.9664], ["P", "4e", 0.4379, 0.7311, 0.2566], ["O", "4e", 0.0185, 0.0899, 0.6578], ["O", "4e", 0.0497, 0.6137, 0.3976], ["O", "4e", 0.123, 0.2297, 0.4515], ["O", "4e", 0.2499, 0.6678, 0.0969], ["O", "4e", 0.3795, 0.2372, 0.2959], ["O", "4e", 0.3799, 0.6113, 0.8053], ["O", "4e", 0.4728, 0.5987, 0.3813]], "relaxed_in": "r²SCAN+U (U = 2.3 eV on Co)", "starting_structure": "a calculated one from the Materials Project"}, "values": {"refractive_index_at_long_wavelengths": 1.65, "electronic_permittivity": 2.74, "refractive_index_at_589_nm": 1.67, "refractive_index_at_589_nm_by_polarisation": {"at 7° from c": 1.66, "nearly perpendicular to the bc plane": 1.67, "along b": 1.68}, "birefringence_at_long_wavelengths": 0.021, "birefringence_at_589_nm": 0.021, "abbe_number": 71, "onset_of_direct_absorption_at_1_per_μm_eV": 5.02, "onset_above_band_gap_eV": 0.1, "onset_of_direct_absorption_at_10_per_μm_eV": 7.15, "direct_absorption_at_589_nm_per_μm": 0, "efficiency_of_an_ideal_solar_cell_0.5_μm_thick_by_direct_absorption_percent": 0.0}, "ground_state": {"method": "r²SCAN+U", "program": "dft", "energy_above_hull_meV_per_atom": 2, "magnetic_order": "antiferromagnetic"}, "notes_on_the_results": {"notes": ["Every transition is moved up by 1.14 eV, which makes the least direct gap 4.92 eV, as in HSE06. That is also its band gap.", "The transition across r²SCAN+U's least direct gap, at the zone-boundary point k = (0.5, 0, 0), is forbidden or nearly so: its Kane energy 2|p|²/m is under 0.01 eV. No transition at that point up to 3.0 eV higher has a mean Kane energy of 1 eV.", "Some polarisation reaches 1 per μm at 5.01 eV, and each has done so by 5.53 eV. But they don't all reach it at once until 5.80 eV."]}, "run_times": {"this_property": ["HSE06 single point with band energies (44 atoms, 12 k-points, bands at 6 k-points, spin-polarised): 2.8 min on 16 vCPUs (AMD EPYC).", "r²SCAN+U single point with independent-particle optics (44 atoms, 72 k-points, 291 bands, k·p interpolation between the k-points, spin-polarised): 3.1 min on 16 vCPUs (AMD EPYC).", "r²SCAN+U single point with independent-particle optics (44 atoms, 72 k-points, 1 k-point for the optics, 89 empty bands, spin-polarised): 3.2 min on 16 vCPUs (AMD EPYC).", "Together these used 2.4 vCPU-hours."]}}